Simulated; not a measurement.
{"property": "the formation energy and dipole of a step, from a vicinal face", "crystal": "bcc Ta", "terrace": "(110)", "step": "the step along [1-10]", "vicinal_face": "(7 7 -2)", "PBEsol_sizes_ang": {"terraces' width": 11.49, "step's period": 4.64, "step's height": 2.32}, "series": ["The step along [1-10] on Ta(110), by the terraces' width", "The step along [1-10] between (110) terraces, on the (7 7 -2) faces of bcc crystals, by the crystal"], "method": "Plane-wave PAW DFT in VASP 6.6.1, in r²SCAN+rVV10, PBEsol, RPBE and LDA, with the dataset Ta_pv (made for PBE), a cutoff of 400 eV and 0.3 eV of first-order Methfessel–Paxton smearing, from which the energies are extrapolated to none. In rVV10, b is 11.95. PBEsol relaxed the atoms, keeping their symmetry, until no force passed 0.008 eV/Å, with rough real-space projectors and 16 k-points in the whole zone. Each method's energy is a single point on that structure, stretched to the method's own bulk lattice, on 72 k-points in PBEsol and as dense a mesh in the others. Each slab's energy includes a small correction for the truncation of its Ewald sum. The runs have no spin. There is no spin–orbit, zero-point or thermal term. No reconstruction was tried, though some real faces and edges have one.", "definitions": "A vicinal face is a regular staircase of terraces and steps, each one layer high. The step's energy is the face's energy less that of its terraces, for each period or length of step, so it includes the steps' interaction at this spacing. The terraces' part is read from a straight line through the energies of relaxed flat slabs of 3 to 11 layers, whose single points have 1392 k-points, at as many Ta atoms for the area projected on the terrace. That fit, and the mean that gives the terrace's work function, weight the thicker slabs more. The dipole is the fall in the work function from the flat terrace's, times the face's area for each period of step and the vacuum's permittivity, and is positive with its positive end outward. Each slab was cut from the bulk crystal with a centre of inversion, so that its two faces are alike, and no atom is held. Lengths are in Å, and atoms are listed from the outermost in. Neighbours are those within 3.41 Å as cut. An atom's move and the mean change in its distances to them are from the slab as cut. Its d centre is the mean energy of its filled d states, relative to the Fermi level.", "known_errors": "This method missed our check against 13 measured step energies, some of which are free energies at high temperature. r²SCAN+rVV10's median error was 17% (PBEsol 11%, LDA 14%, RPBE 41%), within our mark of 20%, but only 61% of clearly different pairs came in the right order, where we asked for 80%. Its eight values on Cu, Ag, Pt and Pb were all within 20%, and two on TiN(100) within 31%. On Nb(110) it was five times the measured value, whose surface probably held oxygen. Its dipoles were 28% under the measured one on Cu(111), and 76% under on Pt(111). In PBEsol tests, steps' energies on Cu(111), Cu(100), Ru(0001), Mo(110) and Ir(111) stayed within ±1.5% in slabs 16 to 24 Å thick. Al's were up to 17% higher at 18 Å than at 24 Å with a denser k-mesh and wider smearing, and their dipoles were up to 3.5 times as large, or of the other sign. From 24 to 36 Å, four of Al's then stayed within ±3%, though their dipoles still moved by 10 to 28%. One on Ir(110) varied by ±9% from 18 to 30 Å, one on Pb(100) by ±10% from 18 to 24 Å, and one on Pb(111) by ±13% from 18 to 36 Å. On wide terraces of Cu and Ag, a k-mesh 1.7 times as dense each way moved them by 1 to 3%. Relaxing in each method moved those on Cu, Ru, Mo and TiN(100) by at most 0.5%. None of 13 steps found a lower structure when shaken in a cell twice as long.", "step_energy_meV_per_period": {"r²SCAN+rVV10": 963, "PBEsol": 918, "RPBE": 807, "LDA": 925}, "step_energy_meV_per_ang": {"r²SCAN+rVV10": 206.3, "PBEsol": 197.8, "RPBE": 171.0, "LDA": 200.6}, "agreement": "The methods agree on its sign, and their range is 17% of their mean.", "changes_in_PBEsol's_energy_per_period_in_numerical_checks": {"a slab about 13 Å thick in place of 18": "+25 meV (3%)", "a k-mesh about 1.25 times as coarse each way": "+3 meV (0%)", "the two flat slabs of the nearest thicknesses in place of the line through all": "+16 meV (2%)"}, "trial_with_spin": "In r²SCAN+rVV10, on the relaxation's k-mesh and begun with 1 μB on each transition-metal atom, the thinner slab kept up to 0.24 μB on an atom, and changed in energy by -1 meV for each period of step, with its terrace and all that lies beneath.", "vicinal_face's_surface_energy_J_per_m2": {"r²SCAN+rVV10": 3.036, "PBEsol": 2.81, "RPBE": 2.408, "LDA": 2.871}, "vicinal_face's_work_function_eV": {"r²SCAN+rVV10": 4.48, "PBEsol": 4.43, "RPBE": 4.2, "LDA": 4.6}, "step_dipole_debye_per_period": {"r²SCAN+rVV10": 0.7, "PBEsol": 0.601, "RPBE": 0.635, "LDA": 0.547}, "change_in_PBEsol's_dipole_on_the_thinner_slab": "+0.001 debye (0%)", "in_PBEsol": {"missing_neighbours_per_period_beyond_the_terraces'": 4.0, "estimate_from_the_terrace's_energy_and_square_roots_of_neighbour_counts_meV_per_period": 1405, "fall_in_the_step's_energy_by_relaxation_meV_per_period": 376, "slab": {"face": "(7 7 -2)", "atoms": {"Ta": 54}, "thickness_in_the_terrace's_layers": 7.7, "cell_ang": [[4.642, 0.0, 0.0], [0.0, 11.721, 0.0], [0.0, 0.0, 29.2]], "upper_face's_atoms_that_lack_neighbours": ["Ta at 1.16 7.35 22.93; 7 neighbours; moved by +0.00 -0.12 -0.28; bonds -4.6%; d centre -1.43 eV", "Ta at 3.48 5.77 22.74; 9 neighbours; moved by +0.00 -0.09 -0.14; bonds -2.1%; d centre -1.55 eV", "Ta at 1.16 4.28 22.45; 10 neighbours; moved by +0.00 +0.03 -0.11; bonds -1.5%; d centre -1.59 eV", "Ta at 3.48 2.62 22.09; 10 neighbours; moved by +0.00 -0.02 -0.15; bonds -1.5%; d centre -1.56 eV", "Ta at 1.16 1.05 21.82; 10 neighbours; moved by +0.00 +0.02 -0.10; bonds -1.3%; d centre -1.54 eV", "Ta at 3.48 11.17 21.54; 10 neighbours; moved by +0.00 +0.03 -0.05; bonds -1.1%; d centre -1.53 eV", "Ta at 1.16 9.59 21.25; 11 neighbours; moved by +0.00 +0.06 -0.01; bonds -0.6%; d centre -1.59 eV", "Ta at 3.48 7.96 21.06; 13 neighbours; moved by +0.00 +0.03 +0.12; bonds -0.3%; d centre -1.77 eV"]}}, "terrace's_surface_energy_J_per_m2": {"r²SCAN+rVV10": 2.811, "PBEsol": 2.591, "RPBE": 2.223, "LDA": 2.647}, "terrace's_work_function_eV": {"r²SCAN+rVV10": 4.96, "PBEsol": 4.85, "RPBE": 4.62, "LDA": 4.99}, "bulk_lattices_ang": {"r²SCAN+rVV10": {"a": 3.303}, "PBEsol": {"a": 3.282}, "RPBE": {"a": 3.339}, "LDA": {"a": 3.259}}, "run_times": ["r²SCAN+rVV10 fit of a bulk lattice, in VASP (1 atoms): 131 s on 16 vCPUs (AMD EPYC).", "PBEsol fit of a bulk lattice, in VASP (1 atoms): 31 s on 16 vCPUs (AMD EPYC).", "RPBE fit of a bulk lattice, in VASP (1 atoms): 37 s on 16 vCPUs (AMD EPYC).", "LDA fit of a bulk lattice, in VASP (1 atoms): 33 s on 16 vCPUs (AMD EPYC).", "PBEsol relaxation of a slab, in VASP, 2 runs (39 to 54 atoms): 553 to 1,243 s each on 32 vCPUs (AMD EPYC).", "r²SCAN+rVV10 single point of a slab, in VASP, 3 runs (39 to 54 atoms): 399 to 5,297 s each on 32 vCPUs (AMD EPYC).", "PBEsol relaxation of a slab, in VASP, 9 runs (3 to 11 atoms): 57 to 1,126 s each on 16 vCPUs (AMD EPYC, Intel Xeon).", "r²SCAN+rVV10 single point of a slab, in VASP, 9 runs (3 to 11 atoms): 293 to 3,270 s each on 16 vCPUs (AMD EPYC).", "PBEsol single point of a slab, in VASP, 3 runs (39 to 54 atoms): 1,037 to 1,600 s each on 32 vCPUs (AMD EPYC).", "PBEsol single point of a slab, in VASP, 9 runs (3 to 11 atoms): 73 to 1,228 s each on 16 vCPUs (AMD EPYC, Intel Xeon).", "RPBE single point of a slab, in VASP (54 atoms): 2,297 s on 32 vCPUs (AMD EPYC).", "RPBE single point of a slab, in VASP, 9 runs (3 to 11 atoms): 98 to 1,059 s each on 16 vCPUs (AMD EPYC, Intel Xeon).", "LDA single point of a slab, in VASP (54 atoms): 2,043 s on 32 vCPUs (AMD EPYC).", "LDA single point of a slab, in VASP, 9 runs (3 to 11 atoms): 97 to 826 s each on 16 vCPUs (AMD EPYC)."]}